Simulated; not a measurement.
{"formula": "RbLiLa2O4", "space_group": "Cmcm", "property": "spin–orbit splittings at the band edges", "method": {"name": "r²SCAN with spin–orbit coupling", "program": "dft", "known_error": "In our tests on 11 semiconductors with no atom heavier than tellurium, r²SCAN's split-off energies were typically 5% under the measured ones (in Carrier and Wei, arXiv:cond-mat/0403409), while its gaps are usually too narrow, and its spin splittings have had only one test against measurement (Sakano et al., arXiv:1205.3005)."}, "notes": ["The bands, and so the gap, were made self-consistent with spin–orbit coupling, with no atom moved.", "The crystal has an inversion, which with time reversal keeps every level twofold, so no band's spins are split.", "Coordinates of k are in the reciprocal axes of the conventional cell.", "The remaining notes are on the crystal's structure and ground state.", "The gap in r²SCAN is typically 20 to 30% too narrow, by our tests."], "structure": {"cell": {"a": 3.705, "b": 12.389, "c": 12.033}, "sites": [["Rb", "4c", 0, 0.0993, 0.25], ["Li", "4c", 0, 0.8166, 0.25], ["La", "8f", 0, 0.3674, 0.0575], ["O", "4a", 0, 0, 0], ["O", "4c", 0, 0.3973, 0.25], ["O", "8f", 0, 0.2488, 0.6033]], "relaxed_in": "r²SCAN", "starting_structure": "a calculated one from the Alexandria database"}, "values": {"r²SCAN_gap_without_the_coupling_eV": 3.72, "r²SCAN_gap_with_the_coupling_eV": 3.68, "valence_top_at": "near k = (0.46, 0.13, 0.5)", "conduction_bottom_at": "zone-boundary point k = (0, 1, 0)", "valence_spin_splitting_meV": 0, "valence_spin_splitting_coefficient_α_eV_Å": 0, "conduction_spin_splitting_meV": 0, "conduction_spin_splitting_coefficient_α_eV_Å": 0}, "ground_state": {"method": "r²SCAN", "program": "dft", "energy_above_hull_meV_per_atom": 4, "magnetic_order": "none"}, "notes_on_the_results": {"notes": ["Without the coupling, neither edge is a threefold level that lies clear of the other bands, so no split-off energy is given."]}, "run_times": {"this_property": ["r²SCAN+SOC single point with band energies (16 atoms, 40 k-points, with a search for the band edges over many further k-points): 18 s on 16 vCPUs (Intel Xeon)."]}}